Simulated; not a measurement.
{"formula": "CoSi(BO3)2", "space_group": "R-3", "property": "magnetic ordering temperature, exchange couplings and magnons", "method": {"name": "r²SCAN+U (U = 2.3 eV on Co) fit to collinear orders' energies, with a classical Monte Carlo", "program": "Our DFT code and UppASD 6.0.2", "known_error": "On oxides and fluorides with a U it was mostly too low, and came within a quarter of the measured ordering temperature for 7 of 9 in our first test but only 1 of 11 in a second, where it gave 0.1 to 2 times the measured one, and it was far too high for a ferromagnetic iodide."}, "notes": ["These values belong to the calculated collinear order, which may well not be the real one, and another order would have others.", "The couplings are from the energies of collinear orders, with the relaxed crystal held. 20 runs were made, in cells of up to 40 atoms. The k-meshes have 32 to 75 points.", "The Curie–Weiss temperature is much rougher than an ordering temperature, and can have the wrong sign where couplings compete.", "A coupling's neighbours are the number of such pairs that an atom of its first site has, on average.", "With the same couplings, quantum spins S would have mean-field and Curie–Weiss temperatures (S + 1)/S times as large as these classical ones.", "With a U the couplings and magnons may still be too strong. Classical spins order too low, which can hide that in the temperature.", "The remaining notes are on the crystal's structure and ground state.", "In our tests on oxides, the gap in r²SCAN with a U missed measured ones by 0.5 eV on average, and was about as often too wide as too narrow.", "r²SCAN+U can choose the wrong magnetic order, or give one to a crystal that really has none."], "caution": "The crystal's structure or ground state is in some doubt; see the notes after the results.", "values": {"curie_temperature_K": 1.6, "mean_field_temperature_K": 2.6, "curie_weiss_temperature_K": 2.6, "model_keeps_the_order": true, "magnon_bandwidth_meV": 0.73, "spin_wave_stiffness_meV_Å2": 0.79, "exchange_stiffness_pJ_per_m": 0.01, "mean_spins_with_what_they_induce_μB": {"Co": 3.0}, "chief_couplings": [{"pair": "Co–Co", "distance_Å": 4.5, "neighbours": 6, "J_meV": 0.11}, {"pair": "Co–Co", "distance_Å": 5.37, "neighbours": 6, "J_meV": 0.03}, {"pair": "Co–Co", "distance_Å": 7.0, "neighbours": 6, "J_meV": -0.01}, {"pair": "Co–Co", "distance_Å": 7.8, "neighbours": 6, "J_meV": -0.01}, {"pair": "Co–Co", "distance_Å": 8.33, "neighbours": 6, "J_meV": -0.01}, {"pair": "Co–Co", "distance_Å": 8.33, "neighbours": 6, "J_meV": 0.0}, {"pair": "Co–Co", "distance_Å": 9.0, "neighbours": 6, "J_meV": 0.0}]}, "structure": {"cell": {"a": 4.502, "c": 14.082}, "sites": [["Co", "3a", 0, 0, 0], ["Si", "3b", 0, 0, 0.5], ["B", "6c", 0, 0, 0.2392], ["O", "18f", 0.0378, 0.3226, 0.241]], "relaxed_in": "r²SCAN+U (U = 2.3 eV on Co)", "starting_structure": "a guess, made by putting other elements into a structure that a learned potential had relaxed, and scaling its cell"}, "ground_state": {"method": "r²SCAN+U", "program": "our DFT code", "energy_above_hull_meV_per_atom": 75, "magnetic_order": "ferromagnetic", "kind_of_order_is_decided_in_this_method": false}, "repeats": [{"of": "a fit to the energies of spin orders", "report": ["Exchange couplings from the energies of collinear orders, by VASP with r²SCAN+U, with the relaxed crystal held. 20 runs were made, in cells of up to 40 atoms. The k-meshes have 16 to 32 points.", "They are fitted to E = −Σ J e·e over pairs of unit vectors, so a positive J favours parallel spins. There are 7 couplings, out to 9.0 Å, which take in those of longer bonds. Of those, 2 are too small to tell from none, and taken as none. The fit misses the energies by 0.00 meV per spin, over a range of 0.55. The spins are Co 3.0 μB, by the orders' net moments.", "The chief couplings in meV, each with the first atom's number of such neighbours: Co–Co +0.12 (6 at 4.50 Å), +0.03 (6 at 5.37 Å), −0.01 (6 at 7.00 Å), −0.01 (6 at 7.80 Å), −0.01 (6 at 8.33 Å).", "All of one atom's couplings add up to: Co +0.73 meV.", "In the model this order is stable against every small turn, so no spiral, canting or other order lies lower.", "In a classical Monte Carlo (UppASD) it orders at 1.8 K, against 2.8 K in mean field. The Curie–Weiss temperature is +2.8 K for these classical spins, and would be (S + 1)/S times that for quantum spins S with the same magnons.", "Magnons, by UppASD's linear spin-wave theory without anisotropy: their band is 0.78 meV wide, and the stiffness D of ħω = Dq² is 0.97 meV Å², the geometric mean of three principal values that run from 0.67 to 1.2. That is an exchange stiffness A of 0.01 pJ/m."], "run_times": {"this_calculation": ["UppASD, classical Heisenberg Monte Carlo temperature scan with the model's ground state and spin waves (1 spin and 15 couplings per cell, supercells of some thousands of spins): 19 s on 16 vCPUs (AMD EPYC)."]}}], "notes_on_the_results": {"notes": ["They are fitted to E = −Σ J e·e over pairs of unit vectors, so a positive J favours parallel spins. There are 7 couplings, out to 9.0 Å, which take in those of longer bonds. The fit misses the energies by 0.00 meV per spin, where those energies span 0.51 meV per spin.", "All of one atom's couplings add up to: Co +0.67 meV.", "In the model this order is stable against every small turn, so no spiral, canting or other order lies lower.", "The magnons are from linear spin-wave theory without anisotropy. Their stiffness is the geometric mean of three principal values that run from 0.58 to 0.92 meV Å².", "The remaining notes are on the crystal's structure and ground state.", "The magnetic order is undecided, since the lowest states are too close to rank with confidence.", "The gap depends on the order: in r²SCAN+U and on the same k-points, another state, with opposed spins and no net moment, has a gap that is 0.06 eV wider."]}, "run_times": {"this_property": ["Our DFT code, r²SCAN+U single point, 2 runs (20 atoms, 50 k-points, spin-polarised): 9 to 11 s each on 4 vCPUs (AMD EPYC).", "Our DFT code, r²SCAN+U single point, 18 runs (spin-polarised): from 9 s (20 atoms, 64 k-points) to 19 s (40 atoms, 32 k-points) on 16 vCPUs (AMD EPYC), summing to 4.5 min.", "UppASD, classical Heisenberg Monte Carlo temperature scan with the model's ground state and spin waves (1 spin and 21 couplings per cell, supercells of some thousands of spins): 34 s on 16 vCPUs (AMD EPYC).", "Together these used 82 vCPU-minutes."]}}